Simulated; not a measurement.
{"formula": "MoTeO6", "space_group": "R-3", "property": "point defect", "of": {"defect": "Te vacancy"}, "method": {"name": "HSE06 supercell at one k-point, with the atoms held where r²SCAN left them after a search in PBEsol, and corrected for its size", "program": "VASP 6.6.1, with our DFT code for the band gap and the permittivities, and pydefect 0.10.1 for the correction"}, "notes": ["Charges from +2 to −6 were calculated, in a supercell of 64 atoms whose images lie 10.1 Å apart. There, at one mean-value k-point, away from Γ, VASP relaxed 55 defect structures with PBEsol, and then, with r²SCAN, the best at each charge that the defect held. A relaxation stops, often at its first step in the second functional, once it is predicted to gain under 4 meV more in the first or 8 meV in the second, and that gain is counted. One that runs out of steps may have up to 50 meV left. The size correction (after Kumagai and Oba) uses a static permittivity of 50 to 61 by axis.", "The remaining notes are on the crystal's structure and ground state.", "The gap in r²SCAN is typically 20 to 30% too narrow, by our tests."], "caution": "Some of these results are doubtful; see the notes after them.", "structure": {"cell": {"a": 5.05, "c": 13.12}, "sites": [["Mo", "3a", 0, 0, 0], ["Te", "3b", 0, 0, 0.5], ["O", "18f", -0.0002, 0.3927, 0.2506]], "relaxed_in": "r²SCAN", "starting_structure": "a calculated one from the Alexandria database"}, "values": {"host_band_gap_eV": 2.87, "stable_charges": [2, 0, -2, -6], "further_charges_may_be_stable": true, "transition_levels": [{"charges": "+2/0", "above_valence_band_eV": 0.4, "below_conduction_band_eV": 2.47}, {"charges": "0/-2", "above_valence_band_eV": 1.22, "below_conduction_band_eV": 1.65}, {"charges": "-2/-6", "above_valence_band_eV": 1.94, "below_conduction_band_eV": 0.94}]}, "ground_state": {"method": "r²SCAN", "program": "our DFT code", "energy_above_hull_meV_per_atom": 56, "magnetic_order": "none"}, "notes_on_the_results": {"notes": ["VASP then ran HSE06 on ten of the defect's structures and on the perfect cell, with the atoms held. Those are the states that were stable in r²SCAN or might become so, and the hybrid hasn't tested any other charge. The valence-band top is the perfect cell's highest level, moved by r²SCAN's step from its k-point to the true top, and the gap of 2.9 eV is HSE06's by our DFT code. These values leave out spin–orbit coupling, which hardly changes the ground state's gap.", "As the Fermi level rises through the gap, the defect's charge goes from +2 to 0, then −2, then −6. (+2/0) lies 0.40 eV above the valence-band top and 2.47 eV below the conduction-band bottom. It takes more than one electron at once (negative U), and there the charge +1 lies 0.62 eV higher. (0/−2) lies 1.22 eV above the valence-band top and 1.65 eV below the conduction-band bottom. It takes more than one electron at once (negative U), and there the charge −1 lies 0.18 eV higher. (−2/−6) lies 1.94 eV above the valence-band top and 0.94 eV below the conduction-band bottom. It takes more than one electron at once (negative U), and there the charge −3 lies 1.16 eV higher, −4 lies 1.78 eV higher and −5 lies 1.20 eV higher.", "Counting from the valence-band top, the study from r²SCAN's energies, in the same gap, has (+2/0) at 0.47 eV; (0/−2) at 1.36 eV; (−2/−6) at 1.92 eV.", "At a charge of −6, its 6 nearest O (at first 1.91 Å away) move about 0.2 Å outwards. At a charge of −2, with two unpaired electrons and 97% of the atoms' spin on two O, its 6 nearest O (at first 1.91 Å away) move by up to 0.3 Å outwards and 0.5 Å inwards, and two O have formed a bond of 1.21 Å. At a charge of 0, one O atom nearby moves 1.9 Å, into the empty site, and then has 2 O at 1.28 Å. At a charge of +2, one O atom nearby moves 2.7 Å, into the empty site, and then has 3 O at 1.27 to 1.36 Å.", "At a charge of 0, HSE06 leaves a force of 1.9 eV/Å, net of any in the perfect cell, on an atom, so that state might gain up to some tenths of an eV by relaxing.", "At a charge of −4 or above, the vacancy's holes can bond the anions around it in many ways. So further starting structures brought those anions together, or moved one towards the empty site. The most promising new structures, if any, were also relaxed in r²SCAN, and count where it finds them clearly lower. A still lower one isn't ruled out. At a charge of −6 the correction for the cell's size is 1.6 eV. It takes the charge as a point, and hasn't been tested here at so high a charge, so what rests on that state is less sure than usual.", "Each charge's spin was chosen at a k-point that splits degenerate levels, and in PBEsol unless another came close there, so a higher one may be the true one. At a charge of +2 it has in effect become O on Te's site beside a vacancy of O. No barrier to that change was calculated, so a plain vacancy may persist, with other levels. Only the nearest neighbours are listed, so longer bonds may be left out.", "The study in r²SCAN has these doubts, which the hybrid hasn't tested. With the Fermi level at the valence-band top, Mo on Te's site and a distant vacancy of Mo together cost 8.4 eV less, so there this vacancy may turn into such a pair.", "In the study in r²SCAN, the last hole at a charge of +2 is bound hardly more deeply, if at all, than one that traps itself in the perfect crystal, which gains 0.51 eV with its self-interaction avoided. So it may belong or pass to the host, and that charge may not be stable. In such a compound of Mo, HSE06's gap may be too wide as well as too narrow, and the levels' depths err with it."], "on_the_method": {"known_error": "This sort of defect wasn't checked systematically, but donors' levels deeper than 0.1 eV were 0.3 eV from measured ones on average, and anion vacancies' 0.5 eV."}}, "run_times": {"this_property": ["Our DFT code, r²SCAN single point (8 atoms, 98 k-points): 6 s on 4 vCPUs (Intel Xeon).", "Our DFT code, HSE06 single point with band energies (8 atoms, 98 k-points, bands at 3 k-points): 28 s on 16 vCPUs (Intel Xeon).", "Our DFT code, r²SCAN single point with band energies (8 atoms, 6×6×6 k-mesh, bands at 4 k-points): 7 s on 4 vCPUs (Intel Xeon).", "Our DFT code, r²SCAN DFPT Γ-point phonons, permittivity and Born charges with their ground state (8 atoms, 162 k-points, further k-points of its own for the field's response): 69 s on 16 vCPUs (Intel Xeon).", "pydefect, finite-size charge corrections, 74 runs: 2 to 3 s each on 4 vCPUs, summing to 2.7 min.", "Its runs, timed or not, include those on the perfect crystal, and the semilocal search for the defect's structures."]}}